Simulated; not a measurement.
{"formula": "Ba2ZnBiAs", "space_group": "P2_1/m", "property": "refractive index and optical absorption", "method": {"name": "r²SCAN with spin–orbit coupling, by independent particles, with the shift that would give HSE06's gap without the coupling, and without excitons, local fields or phonons", "program": "dft", "known_error": "In our tests it missed 15 measured gaps of compounds of Tl, Pb or Bi by 0.4 eV on average, mostly too low, and eight refractive indices were 4% too high."}, "notes": ["Each transition is smeared by 0.1 eV, which limits how well an onset is placed.", "The remaining notes are on the crystal's structure and ground state.", "Without spin–orbit coupling, the gap in r²SCAN+rVV10 of a compound of Pb, Bi or Po can be far wider than the real one, as it is in PbTe and Bi₂Te₃.", "With spin–orbit coupling a gap in r²SCAN+rVV10 is usually too narrow, so it needn't be nearer the real one than the gap without."], "values": {"refractive_index_at_long_wavelengths": 3.36, "electronic_permittivity": 11.3, "refractive_index_at_589_nm": 3.29, "refractive_index_at_589_nm_by_polarisation": {"along b": 2.9, "along c": 3.34, "perpendicular to the bc plane": 3.72}, "birefringence_at_long_wavelengths": 0.952, "birefringence_at_589_nm": 0.812, "abbe_number": null, "onset_of_direct_absorption_at_1_per_μm_eV": 0.84, "onset_above_band_gap_eV": 0.23, "onset_of_direct_absorption_at_10_per_μm_eV": 1.38, "direct_absorption_at_589_nm_per_μm": 29, "efficiency_of_an_ideal_solar_cell_0.5_μm_thick_by_direct_absorption_percent": 16.6}, "structure": {"cell": {"a": 7.86, "b": 4.691, "c": 10.046, "beta": 106.4}, "sites": [["Ba", "2e", 0.1993, 0.25, 0.3982], ["Ba", "2e", 0.2369, 0.25, 0.9682], ["Zn", "2e", 0.5179, 0.25, 0.7378], ["Bi", "2e", 0.6798, 0.25, 0.3036], ["As", "2e", 0.8286, 0.25, 0.8261]], "relaxed_in": "r²SCAN+rVV10", "starting_structure": "a calculated one from the Alexandria database"}, "ground_state": {"method": "r²SCAN+rVV10", "program": "dft", "energy_above_hull_meV_per_atom": 26, "magnetic_order": "none"}, "notes_on_the_results": {"notes": ["Every transition is moved up by 0.22 eV, which without the coupling would make the least direct gap 0.73 eV, as in HSE06. The coupling narrows r²SCAN's least direct gap by 0.13 eV, to 0.38 eV, which the shift makes 0.60 eV. It narrows r²SCAN's band gap by 0.13 eV, and the same change turns the 0.73 eV in HSE06 into 0.60 eV.", "Some polarisation reaches 1 per μm at 0.75 eV, and at 1.33 eV all of them do, a spread of 0.59 eV. The first polarisation lies along b and the last at 3° from c, 90° apart.", "Up to 8 eV, the mean ε₂, smoothed, has a peak of 10 at 1.8 eV.", "Light of 589 nm lies above the direct gap, so the index there is the real part of a complex one, which we haven't tested and which can change fast with the wavelength. The mean index doesn't rise from 656 nm to 486, where it is 3.40 and 3.01, so it has no Abbe number.", "Sunlight (AM1.5G) offers 62.1 mA/cm² above the band gap of 0.60 eV, of which a film 500 nm thick on a mirror, with no reflection at its front, absorbs 54.6. With only the radiative loss of a perfect absorber with that gap, a film's efficiency would be 16.6%.", "Without the coupling, by the same functional and shift, absorption would reach 1 per μm at 1.05 eV, which is 0.32 eV above its band gap of 0.73 eV; the spread between polarisations would be 0.66 eV; at 589 nm the absorption would be 32 per μm and the index 3.55; a film's efficiency would be 20.2%."]}, "run_times": {"this_property": ["r²SCAN single point, 2 runs (10 atoms): 13 s (32 k-points) and 28 s (120 k-points) on 4 vCPUs (AMD EPYC).", "r²SCAN single point with band energies (10 atoms, 60 k-points, bands at 119 k-points): 15 s on 16 vCPUs (AMD EPYC).", "r²SCAN single point with band energies (10 atoms, 60 k-points, bands at 20 k-points): 22 s on 4 vCPUs (AMD EPYC).", "HSE06 single point with band energies (10 atoms, 50 k-points, bands at 7 k-points): 46 s on 16 vCPUs (AMD EPYC).", "r²SCAN+SOC single point with band energies (10 atoms, 48 k-points, with a search for the band edges over many further k-points): 24 s on 16 vCPUs (AMD EPYC).", "r²SCAN+SOC ground state and band symmetries (10 atoms, 96 k-points): 2.2 min on 16 vCPUs (AMD EPYC).", "r²SCAN+SOC single point with independent-particle optics (10 atoms, 96 k-points, 768-point k-mesh for the optics, 162 empty bands): 83 min on 16 vCPUs (AMD EPYC).", "r²SCAN single point with independent-particle optics (10 atoms, 96 k-points, 768-point k-mesh for the optics, 81 empty bands): 2.9 min on 16 vCPUs (AMD EPYC).", "r²SCAN single point with independent-particle optics (10 atoms, 96 k-points, 81 empty bands): 45 min on 4 vCPUs (AMD EPYC).", "Together these used 27 vCPU-hours."]}}